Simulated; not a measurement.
{"formula": "Sr2RhPd3Sb4", "space_group": "P-4m2", "property": "electric field gradients and quadrupole couplings", "method": {"name": "r²SCAN", "program": "our DFT code", "known_error": "In our tests on 74 crystals, 83 quadrupole couplings of various elements lay typically 10% from the measured ones, and within 25% four times in five, though small ones can be far off."}, "notes": ["The gradients are for atoms at rest. Vzz is the tensor's principal value of largest size. A coupling is the size of eQVzz/h, for the isotope's tabulated quadrupole moment Q (Stone, IAEA, INDC(NDS)-0833, 2021). A site's number counts its element's sites in the structure's order.", "Spin–orbit coupling is left out, which can move the gradients at and beside Sb. In our tests it moved some heavy elements' by next to nothing, and Bi's in Bi₂Se₃ by over half."], "caution": "Some of these results are doubtful; see the notes after them.", "structure": {"cell": {"a": 4.659, "c": 10.702}, "sites": [["Sr", "2g", 0, 0.5, 0.2439], ["Rh", "1a", 0, 0, 0], ["Pd", "1b", 0.5, 0.5, 0], ["Pd", "2g", 0, 0.5, 0.6314], ["Sb", "1c", 0.5, 0.5, 0.5], ["Sb", "1d", 0, 0, 0.5], ["Sb", "2g", 0, 0.5, 0.8794]], "relaxed_in": "r²SCAN", "starting_structure": "a calculated one from the Alexandria database"}, "values": {"sites": {"Sr": {"Vzz_1e21_V_per_m2": -0.61, "asymmetry": 0.89, "isotope": "87Sr", "quadrupole_coupling_size_MHz": 4.53, "highest_NQR_line_MHz": 0.704}, "Rh": {"Vzz_1e21_V_per_m2": 0.19, "asymmetry": 0.0}, "Pd1": {"Vzz_1e21_V_per_m2": 2.39, "asymmetry": 0.0, "isotope": "105Pd", "quadrupole_coupling_size_MHz": 38.2, "highest_NQR_line_MHz": 11.4}, "Pd2": {"Vzz_1e21_V_per_m2": -1.46, "asymmetry": 0.03, "isotope": "105Pd", "quadrupole_coupling_size_MHz": 23.3, "highest_NQR_line_MHz": 6.99}, "Sb1": {"Vzz_1e21_V_per_m2": -21.7, "asymmetry": 0.0, "Vzz_axis": "along c", "isotope": "121Sb", "quadrupole_coupling_size_MHz": 284, "highest_NQR_line_MHz": 85.3}, "Sb2": {"Vzz_1e21_V_per_m2": -21.7, "asymmetry": 0.0, "Vzz_axis": "along c", "isotope": "121Sb", "quadrupole_coupling_size_MHz": 285, "highest_NQR_line_MHz": 85.5}, "Sb3": {"Vzz_1e21_V_per_m2": -2.62, "asymmetry": 0.32, "Vzz_axis": "at right angles to c", "isotope": "121Sb", "quadrupole_coupling_size_MHz": 34.4, "highest_NQR_line_MHz": 10.1}}}, "ground_state": {"method": "r²SCAN", "program": "our DFT code", "energy_above_hull_meV_per_atom": 26, "magnetic_order": "none"}, "notes_on_the_results": {"notes": ["By Löwdin's projections, Sb1's p orbital along the axis of Vzz holds 1.30 electrons, and the two across it 1.04 each on average; Sb2's p orbital along the axis of Vzz holds 1.30 electrons, and the two across it 1.05 each on average; Sb3's p orbital along the axis of Vzz holds 1.16 electrons, and the two across it 1.17 each on average. These counts move charge from anions to cations, so they compare only between sites with like neighbours, and to about 0.03 electron. In our tests such counts followed large changes of a gradient, but not always those of about 10%.", "The gradient at Pd1 and Pd2 is what is left of large parts that cancel. In our repeats of gradients over 0.3 × 10²¹ V/m² that passed our other checks, our DFT code's and VASP's sizes differed by over a quarter at 3 of 36 sites of Pd and 12 of 55 of Pt.", "At Sr, Rh, Pd1 and Pd2, a coarser mesh of k-points may change the gradient by up to a quarter, or by 0.04 × 10²¹ V/m² where it is small.", "Where the asymmetry is near 1, Vzz's sign and axis say little."]}, "run_times": {"this_property": ["Our DFT code, r²SCAN single point with electric field gradients (10 atoms, 1,690 k-points): 33 s on 16 vCPUs (AMD EPYC).", "Our DFT code, r²SCAN single point with electric field gradients (10 atoms, 784 k-points): 55 s on 4 vCPUs (AMD EPYC).", "Our DFT code, r²SCAN single point (10 atoms, 384 k-points): 49 s on 4 vCPUs (AMD EPYC).", "Together these used 16 vCPU-minutes."]}}